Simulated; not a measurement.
{"fragment": "SiBr2I", "formula": "SiBr2I", "face": "NbSi₂(10-12)", "about": "Part of a network of reactions for the thermal atomic layer deposition of NbSi2 on itself. The slab was cut from the crystal at rev-vdW-DF2's lattice (a = 4.810, c = 6.607 Å), and is 7.6 Å thick, with its lowest 52% of atoms held and Si outermost. In rev-vdW-DF2 it had the lowest surface energy, by only 1 to 3%, of 24 endings of 6 low-index faces that aren't polar, each in its smallest cell, at chemical potentials midway between those of the film's equilibria with its two neighbouring solids. In rev-vdW-DF2's tests of this slab with Cl, CO and an adatom, a finer k-mesh than the energies' moved an energy of adsorption by up to 0.006 eV (0.5%), a wider cell (where the site was the same) by 0.01 eV (1.0%), and more held layers by 0.03 eV (2.5%), where the percentages are of those energies' mean size.", "method": "Plane-wave PAW DFT. rev-vdW-DF2 made the structures and vibrations, from starts that learned potentials proposed, and r²SCAN+rVV10, optB88-vdW and RPBE are single points on those structures. optB88-vdW is close kin to rev-vdW-DF2, so their agreement shows little, and RPBE has no dispersion, so it binds large fragments too weakly. A star marks what is adsorbed. Each fragment is alone in its cell on a clean face, where a film that grows is crowded and rough. Energies are electronic, with no zero-point energy unless they say so. The slab is Nb27Si60, with its lowest 45 atoms held, in a cell of 1.53 nm² by 25 Å, with a dipole correction. Its k-mesh is 2×2 shifted for structures and 3×3 shifted for energies, which are extrapolated from a Gaussian smearing of 0.2 eV. Each energy had a search for lower electronic states. rev-vdW-DF2's also tested for a magnet, and the other methods have spin only where it found one. Free molecules and solids were relaxed in rev-vdW-DF2 too, in cells and meshes of their own, and each method has one cutoff for them and the slab. Atoms count as bonded within 1.22 times the sum of their covalent radii plus 0.1 Å, and hollows of different stacking aren't told apart. Wavenumbers are with the slab held still, so by the reduced mass the stretch of a bond to one of its atoms is too low, by up to about half where that atom is much the lighter.", "search": "The learned potential PET-MAD relaxed 112 starts, which were made by docking it at random sites. It then tried 64 changes to the lowest. Another learned potential relaxed 144 more starts. DFT relaxed 5 of the proposed structures.", "known_errors": ["Against 9 binding energies of H, O and small molecules on Ru, Rh and Ir, derived from measurements, the mean absolute error was 0.33 eV (29% of the mean size) in rev-vdW-DF2, 0.49 (43%) in r²SCAN+rVV10, 0.33 (29%) in optB88-vdW and 0.29 (25%) in RPBE. In rev-vdW-DF2, all of them were too strong. RPBE's error is mostly that of NH₃ and two alkanes, which it binds too weakly or not at all. In rev-vdW-DF2, 7 differences between them of over 0.2 eV (0.61 on average) were 25% off, and 100% had the right sign. So rev-vdW-DF2 missed our pass mark (0.2 eV and 25%, with differences under 50% off and 85% right in sign). Trends between faces are barely tested. No measured case had a halogen, a precursor or a large ligand, or was on Mo or a compound.", "A random 75 early fragments were searched again, about three times as hard and from another seed. In rev-vdW-DF2 that found a state over 0.1 eV lower (3% of a mean formation energy) in 6 of them, by at most 0.8 eV. The larger ones among them had had about 50 to 65 starts on PET-MAD, where later ones have 112."], "first_starts_that_became_something_else_on_PET-MAD": {"SiBr2* + I*": 19, "SiBrI* + Br*": 14, "SiBr* + Br* + I*": 11, "SiI* + 2 Br*": 4}, "formation_energy_eV": {"reaction": "2 HBr(g) + SiH4(g) + HI(g) → SiBr2I* + 3.5 H2(g)", "rev-vdW-DF2": -3.59, "r²SCAN+rVV10": -3.57, "optB88-vdW": -3.62, "RPBE": -2.26, "range": "1.36 eV, 42% of their mean size (0.05 eV without RPBE)", "signs": "agree"}, "in_rev-vdW-DF2": {"bonded": "Si to 1 Nb; I to 1 Nb and 1 Si", "bonds_to_the_slab_Å": {"Si2–Nb(s)": [2.57], "I4–Si(s)": [3.04], "I4–Nb(s)": [3.1]}, "own_bonds_Å": {"Br1–Si2": 2.29, "Si2–Br3": 2.28, "Si2–I4": 2.73}, "bader_charge_e": -0.46, "bader_charges_e": {"Br1": -0.62, "Si2": 1.14, "Br3": -0.62, "I4": -0.35}, "work_function_eV": {"clean": 4.98, "with_it": 5.13}, "d_band_centre_of_the_bonded_atoms_when_clean_eV": 0.62, "largest_move_of_a_slab_atom_Å": 0.12, "wavenumbers_cm-1": "22 28 30 55 69 75 87 92 142 215 366 392", "poses_and_their_eV_above_it_on_the_structures_mesh": [["Si to 1 Nb; I to 1 Nb and 1 Si", 0.0], ["Br to 1 Nb; Si to 1 Nb", 0.11], ["Si to 1 Nb; Br to 1 Nb", 0.12], ["Si to 1 Si; Br to 1 Nb; I to 1 Nb and 1 Si", 0.56]], "structure_Å": "Br1 0.00 0.00 3.15; Si2 1.02 1.54 1.80; Br3 2.66 2.32 3.18; I4 -0.71 3.64 1.90; Nb(s) 1.33 1.24 -0.73; Nb(s) -0.09 4.16 -1.09; Si(s) -2.57 3.04 -0.43"}, "run_times": ["a search for a fragment's poses with the learned potential PET-MAD (91 atoms): 509 s on 16 vCPUs (AMD EPYC).", "relaxations with a learned potential, and not DFT (91 atoms): 28 s on one shared H100.", "rev-vdW-DF2 relaxation of a slab, 6 runs (87 to 91 atoms): 33 to 141 s each on 16 vCPUs (AMD EPYC).", "rev-vdW-DF2 single point on a slab, with a search for lower electronic states, 3 runs (87 to 91 atoms): 16 to 175 s each on 16 vCPUs (AMD EPYC).", "r²SCAN+rVV10 single point on a slab, with a search for lower electronic states, 2 runs (87 to 91 atoms): 89 to 184 s each on 16 vCPUs (AMD EPYC).", "optB88-vdW single point on a slab, with a search for lower electronic states, 2 runs (87 to 91 atoms): 48 to 50 s each on 16 vCPUs (AMD EPYC).", "RPBE single point on a slab, with a search for lower electronic states, 2 runs (87 to 91 atoms): 24 to 52 s each on 16 vCPUs (AMD EPYC).", "rev-vdW-DF2 force constants of an adsorbate by finite differences in the DFT code (91 atoms): 611 s on 16 vCPUs (AMD EPYC)."]}